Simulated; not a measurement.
{"formula": "ThAs8O18", "space_group": "C2/c", "property": "spin–orbit splittings at the band edges", "method": {"name": "r²SCAN with spin–orbit coupling", "program": "dft", "known_error": "In our tests on 11 semiconductors with no atom heavier than tellurium, r²SCAN's split-off energies were typically 5% under the measured ones (in Carrier and Wei, arXiv:cond-mat/0403409), while its gaps are usually too narrow, and its spin splittings have had only one test against measurement (Sakano et al., arXiv:1205.3005)."}, "notes": ["The bands, and so the gap, were made self-consistent with spin–orbit coupling, with no atom moved.", "The crystal has an inversion, which with time reversal keeps every level twofold, so no band's spins are split.", "Coordinates of k are in the reciprocal axes of the conventional cell.", "The remaining notes are on the crystal's structure and ground state.", "The gap in r²SCAN is typically 20 to 30% too narrow, by our tests."], "values": {"r²SCAN_gap_without_the_coupling_eV": 4.47, "r²SCAN_gap_with_the_coupling_eV": 4.47, "valence_top_at": "Γ", "conduction_bottom_at": "zone-boundary point k = (0.5, 0.5, 0)", "valence_spin_splitting_meV": 0, "valence_spin_splitting_coefficient_α_eV_Å": 0, "conduction_spin_splitting_meV": 0, "conduction_spin_splitting_coefficient_α_eV_Å": 0}, "structure": {"cell": {"a": 18.35, "b": 5.23, "c": 17.497, "beta": 99.5}, "sites": [["Th", "4e", 0, 0.2175, 0.25], ["As", "8f", 0.001, 0.276, 0.5929], ["As", "8f", 0.1227, 0.3198, 0.4832], ["As", "8f", 0.1503, 0.2859, 0.7765], ["As", "8f", 0.1899, 0.3592, 0.1388], ["O", "8f", 0.033, 0.0302, 0.8648], ["O", "8f", 0.041, 0.4872, 0.1483], ["O", "8f", 0.0643, 0.1506, 0.5404], ["O", "8f", 0.07, 0.3838, 0.9774], ["O", "8f", 0.0992, 0.486, 0.3074], ["O", "8f", 0.1056, 0.0351, 0.7342], ["O", "8f", 0.1914, 0.4252, 0.5599], ["O", "8f", 0.2084, 0.4016, 0.716], ["O", "8f", 0.2117, 0.1964, 0.8575]], "relaxed_in": "r²SCAN", "starting_structure": "a measured one from the Crystallography Open Database"}, "ground_state": {"method": "r²SCAN", "program": "dft", "energy_above_hull_meV_per_atom": 0, "magnetic_order": "none"}, "notes_on_the_results": {"notes": ["Without the coupling, neither edge is a threefold level that lies clear of the other bands, so no split-off energy is given."]}, "run_times": {"this_property": ["r²SCAN+SOC single point with band energies (54 atoms, 15 k-points, with a search for the band edges over many further k-points): 58 s on 16 vCPUs (AMD EPYC)."]}}